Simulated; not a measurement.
{"material": "amorphous C₄₈B₄₂Si₁₀ at 2.847 g/cm³", "nominal_atomic_percent": {"B": 42.0, "C": 48.0, "Si": 10.0}, "how_its_cells_were_made": "Learned potentials (NEPs) cooled 6 melts of about 100 atoms (starting temperature 3900 to 4200 K) at 8.5 to 34 K/ps, at the stated density. Of several coolings of each, the amorphous one of lowest energy was annealed by the learned potential PET-MAD. The amorphous ones were 6 from the NEP fitted to PBEsol. VASP, in r²SCAN+rVV10 without spin, then relaxed each glass's atoms at 0 K. Springs hindered gas molecules from forming while it was hot. The density is an input. So fast a quench leaves far more dangling bonds than a real film has, and the composition may really crystallise or unmix.", "cell": "Number 3 of 6. One cell's values scatter about the glass's.", "atoms_in_the_cell": {"B": 42, "C": 48, "Si": 10}, "structure": {"method": "A learned potential's quench, last relaxed in r²SCAN+rVV10 by our DFT code.", "cubic_cell_side_angstrom": 9.145, "positions_angstrom": {"B": [[8.2, 5.04, 4.93], [3.97, 6.91, 8.4], [6.18, 7.72, 0.74], [5.12, 5.35, 7.57], [1.61, 8.85, 2.47], [6.12, 4.58, 0.83], [1.59, 1.79, 3.42], [0.26, 2.88, 5.14], [3.52, 8.52, 0.43], [0.09, 0.46, 8.3], [2.98, 0.62, 8.53], [4.12, 2.21, 8.98], [8.57, 3.38, 2.83], [5.83, 8.09, 2.7], [3.74, 4.07, 5.87], [5.69, 3.57, 3.69], [5.67, 1.82, 6.83], [4.31, 0.56, 6.37], [7.31, 8.35, 8.84], [7.27, 7.47, 3.78], [9.04, 3.68, 8.88], [5.96, 0.64, 4.56], [6.39, 3.4, 8.46], [8.31, 0.16, 2.13], [7.63, 1.15, 6.4], [1.98, 1.63, 6.12], [1.5, 2.01, 7.81], [7.16, 5.64, 2.72], [0.93, 9.0, 0.56], [0.65, 4.09, 6.44], [3.76, 2.15, 4.45], [0.31, 2.39, 6.78], [0.21, 7.21, 3.77], [3.58, 6.65, 5.86], [1.69, 2.32, 1.03], [0.09, 6.6, 5.83], [2.01, 8.62, 6.54], [0.92, 4.25, 1.9], [4.75, 5.93, 3.98], [7.99, 7.32, 0.94], [5.61, 0.11, 8.8], [0.04, 0.3, 4.56]], "C": [[2.07, 5.03, 2.46], [0.19, 8.7, 3.17], [6.97, 7.2, 2.13], [7.83, 4.45, 1.81], [6.82, 2.99, 4.61], [8.16, 6.21, 3.91], [4.33, 6.55, 1.77], [8.54, 8.85, 0.63], [8.99, 4.74, 0.85], [3.76, 5.38, 4.99], [2.43, 7.67, 5.38], [5.01, 2.82, 7.83], [4.28, 4.08, 7.3], [4.7, 7.32, 0.52], [2.77, 2.87, 5.4], [2.62, 0.74, 2.86], [7.06, 1.12, 2.27], [4.41, 2.84, 3.21], [8.36, 1.6, 7.68], [5.88, 0.5, 2.62], [0.94, 1.46, 4.79], [0.7, 8.38, 7.39], [5.02, 5.15, 1.85], [8.72, 5.23, 6.38], [7.86, 2.69, 8.62], [1.28, 6.83, 4.82], [6.59, 1.96, 5.56], [2.96, 0.58, 6.97], [5.78, 5.04, 3.22], [1.55, 1.16, 9.12], [2.63, 6.04, 8.69], [5.6, 0.33, 7.28], [4.44, 0.74, 4.85], [1.59, 3.83, 5.18], [6.32, 4.98, 8.46], [2.06, 8.09, 1.14], [8.18, 3.47, 4.35], [6.82, 8.47, 4.89], [7.51, 7.57, 7.48], [4.36, 0.77, 0.36], [3.03, 3.09, 0.61], [8.65, 7.9, 6.54], [8.88, 6.16, 0.28], [4.63, 6.75, 6.98], [8.12, 9.0, 5.61], [1.08, 3.51, 7.88], [4.54, 7.31, 3.16], [0.79, 2.7, 2.34]], "Si": [[2.07, 5.27, 4.25], [7.81, 5.84, 7.91], [2.72, 4.27, 8.33], [1.14, 7.02, 8.65], [6.02, 7.88, 6.51], [2.57, 6.35, 1.4], [7.09, 2.72, 1.21], [4.26, 1.28, 2.17], [3.6, 3.99, 2.07], [3.42, 8.55, 4.06]]}}, "density": {"method": "It's an input.", "g_per_cm3": 2.85}, "pressure": {"method": "The static pressure at that density, in r²SCAN+rVV10 by our DFT code.", "known_error": "It was within 1.5 GPa of VASP's in 19 films. It depends on the quench, and isn't a prediction of a deposited film's stress.", "caution": "Some of these results are doubtful; see the notes after them.", "gpa": 13.0, "notes_on_the_results": {"caution": ["At this density the quenched network is strongly compressed, so the values below aren't those of a film that is free of stress."]}}, "thermal_conductivity": {"method": "Calculated by the harmonic theory of Allen and Feldman, in r²SCAN+rVV10 without spin, by our plane-wave PAW DFT code. That relaxed the cell's atoms again at its volume, to 0.003 eV/Å, and found its force constants by perturbation theory, at 500 eV and the k-point (¼, ¼, ¼). They were interpolated to 4×4×4 wavevectors, with the long-ranged forces of the Born charges. A mode's diffusivity sums its couplings to the others by the heat flux, and we gave that sum's delta function a Gaussian's standard deviation of 2.4 meV, which is four spacings of the lower half of the modes. The modes have Bose–Einstein statistics, and the structure is frozen at every temperature. Anharmonicity, the long free paths of sound waves, any electrons' heat and a film's interfaces are left out.", "known_error": "It failed its check, and can read far too low. For 17 films of silicon nitride, silicon and carbon at room temperature, it gave a median 0.7 of the measured value, and 0.4 to 1.0 for eight in ten. It told them apart no better than one constant does. Hydrogenated silicon came out at a third of the measured value, and a bulk diamond-like carbon at under a tenth. Three carbon films read 0.8 to 1.5 at room temperature, and 0.4 to 0.9 at 100 K.", "cautions": ["Some of these results are doubtful; see the notes after them."], "at_300_k_w_per_m_k": 1.78, "along_x_y_and_z_at_300_k_w_per_m_k": [1.8, 1.81, 1.73], "by_temperature_w_per_m_k": {"100 K": 0.486, "150 K": 0.885, "200 K": 1.25, "250 K": 1.55, "300 K": 1.78, "400 K": 2.11, "500 K": 2.32, "600 K": 2.45}, "notes_on_the_results": {"cautions": ["In this cell, halving or doubling the Gaussian changes the value at 100 K by 24%."]}}, "dielectric_response": {"method": "Perturbation theory in r²SCAN+rVV10 by our DFT code, on a shifted 2×2×2 mesh, with the ions' part from the harmonic modes at Γ. One soft mode can dominate that part in a cell.", "known_error": "These weren't checked against measurements, and defect levels in a quenched cell's gap can inflate them. In 16 cells the electronic constant was a median 7% above that of a method in VASP, and the static one 11%.", "electronic_dielectric_constant": 10.5, "static_dielectric_constant": 16.6, "mean_born_charges_e": {"B": 1.47, "C": -1.87, "Si": 2.81}}, "run_times": ["r²SCAN+rVV10 relaxation, perturbation theory with a field and Allen–Feldman sums in our DFT code (100 atoms): 356 s on 16 vCPUs (AMD EPYC)."]}